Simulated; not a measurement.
{"series": "Rh(111) under sheets of methylated silica", "what_changes": "the groups that face the metal", "about": "These values are gathered from the members' own records, and the series may have further members that aren't given here. A pair of members is compared in the methods that have both. The methods disagree on it if two put it in opposite orders, each by more than any stated margin, and it's otherwise too close to tell if one is within that margin. Signs are counted likewise. A percentage is null where the mean size is within the margin. Agreement between methods doesn't show that they're right.", "quantities": [{"quantity": "the energy gained when the hydroxylated sheet binds to the metal and releases H2, in J/m²", "methods_and_checks": ["One (111) layer of cristobalite, Si8O12 in a cell, with four methyl groups on its far side, stands for a low-k film. It takes the lattice of a slab of four metal layers, of which two are held. A real film is amorphous, porous and thicker, and a deposited metal can react with it. Plane-wave PAW calculations in the DFT code, at 0 K and with no zero-point energy, in a cell 30 Å high with a dipole correction, and a smooth cutoff centred on 570 eV. The structures were relaxed in r²SCAN+rVV10, with 3×3 k-points and 0.25 eV of Gaussian smearing. The values are single points on those, at that lattice. The functionals have 4×4 or 5×5 k-points and 0.2 eV of Gaussian smearing, extrapolated to none, and a search for lower electronic states. The RPA is on PBEsol's orbitals, without spin, on 3×3 k-points with 0.1 eV of Fermi–Dirac smearing and a screening cutoff of 200 eV. H2 has a box of its own, about 11 Å wide, and in the RPA only Γ, with fixed occupations. This sort has had no lab check, as a brief search found no measured work of adhesion on a low-k film. The nearest value that we have, compared after ours were known, is 0.8 J/m² for solid Cu on SiO2 at 500 °C (Furuya 1995, doi:10.1063/1.360604, from its abstract). For Cu under the hydroxylated sheet the RPA is 82% below that, and r²SCAN+rVV10 63%, though that silica's surface groups are unknown to us."], "members": [{"member": "Rh(111) under a silica sheet that faces it with 2 metal-bound oxygens and 2 hydroxyl groups", "note": "In r²SCAN+rVV10 one of the cells is magnetic, with 18.4 μB in all. In r²SCAN one of the cells is magnetic, with 18.6 μB in all. In RPBE+D4 the DFT code warned of dispersion_reference_change. In RPA the DFT code warned of large_rpa_mesh_correction.", "r²SCAN+rVV10": 0.374, "r²SCAN": 0.082, "rev-vdW-DF2": 0.225, "RPBE+D4": 0.572, "RPA": 0.122}, {"member": "Rh(111) under a silica sheet that faces it with 4 metal-bound oxygens", "note": "In r²SCAN+rVV10 one of the cells is magnetic, with 18.4 μB in all. In r²SCAN one of the cells is magnetic, with 18.6 μB in all. In RPA the DFT code warned of large_rpa_mesh_correction.", "r²SCAN+rVV10": 0.246, "r²SCAN": -0.063, "rev-vdW-DF2": 0.076, "RPBE+D4": 0.442, "RPA": 0.004}], "agreement": {"margin": 0.01, "all methods": {"on_each_member's_sign": {"agree": 1, "disagree": 1}, "on_each_pair's_order": {"agree": 1, "disagree": 0}}, "r²SCAN against r²SCAN+rVV10": {"on_each_member's_sign": {"agree": 1, "disagree": 1}, "on_each_pair's_order": {"agree": 1, "disagree": 0}, "mean_difference": -0.3, "mean_absolute_difference_as_percent_of_the_mean_size": 96.9, "mean_absolute_difference_in_changes_between_members_as_percent_of_their_mean_size": 13.3}, "rev-vdW-DF2 against r²SCAN+rVV10": {"on_each_member's_sign": {"agree": 2, "disagree": 0}, "on_each_pair's_order": {"agree": 1, "disagree": 0}, "mean_difference": -0.159, "mean_absolute_difference_as_percent_of_the_mean_size": 51.5, "mean_absolute_difference_in_changes_between_members_as_percent_of_their_mean_size": 16.4}, "RPBE+D4 against r²SCAN+rVV10": {"on_each_member's_sign": {"agree": 2, "disagree": 0}, "on_each_pair's_order": {"agree": 1, "disagree": 0}, "mean_difference": 0.197, "mean_absolute_difference_as_percent_of_the_mean_size": 63.5, "mean_absolute_difference_in_changes_between_members_as_percent_of_their_mean_size": 1.6}, "RPA against r²SCAN+rVV10": {"on_each_member's_sign": {"agree": 1, "disagree": 0, "too_close_to_tell": 1}, "on_each_pair's_order": {"agree": 1, "disagree": 0}, "mean_difference": -0.247, "mean_absolute_difference_as_percent_of_the_mean_size": 79.7, "mean_absolute_difference_in_changes_between_members_as_percent_of_their_mean_size": 7.8}}}, {"quantity": "the work of adhesion, in J/m²", "methods_and_checks": ["One (111) layer of cristobalite, Si8O12 in a cell, with four methyl groups on its far side, stands for a low-k film. It takes the lattice of a slab of four metal layers, of which two are held. A real film is amorphous, porous and thicker, and a deposited metal can react with it. Plane-wave PAW calculations in the DFT code, at 0 K and with no zero-point energy, in a cell 30 Å high with a dipole correction, and a smooth cutoff centred on 570 eV. The structures were relaxed in r²SCAN+rVV10, with 3×3 k-points and 0.25 eV of Gaussian smearing. The values are single points on those, at that lattice. The functionals have 4×4 or 5×5 k-points and 0.2 eV of Gaussian smearing, extrapolated to none, and a search for lower electronic states. The RPA is on PBEsol's orbitals, without spin, on 3×3 k-points with 0.1 eV of Fermi–Dirac smearing and a screening cutoff of 200 eV. This sort has had no lab check, as a brief search found no measured work of adhesion on a low-k film. The nearest value that we have, compared after ours were known, is 0.8 J/m² for solid Cu on SiO2 at 500 °C (Furuya 1995, doi:10.1063/1.360604, from its abstract). For Cu under the hydroxylated sheet the RPA is 82% below that, and r²SCAN+rVV10 63%, though that silica's surface groups are unknown to us."], "members": [{"member": "Rh(111) under a silica sheet that faces it with 2 methyl groups and 2 hydroxyl groups", "note": "In r²SCAN+rVV10 one of the cells is magnetic, with 18.5 μB in all. In r²SCAN one of the cells is magnetic, with 18.7 μB in all. In RPBE+D4 the DFT code warned of dispersion_reference_change. In RPA the DFT code warned of large_rpa_mesh_correction.", "r²SCAN+rVV10": 0.31, "r²SCAN": 0.096, "rev-vdW-DF2": 0.217, "RPBE+D4": 0.378, "RPA": 0.164}, {"member": "Rh(111) under a silica sheet that faces it with 4 hydroxyl groups", "note": "In r²SCAN+rVV10 one of the cells is magnetic, with 18.4 μB in all. In r²SCAN one of the cells is magnetic, with 18.6 μB in all. In RPBE+D4 the DFT code warned of dispersion_reference_change. In RPA the DFT code warned of large_rpa_mesh_correction.", "r²SCAN+rVV10": 0.366, "r²SCAN": 0.121, "rev-vdW-DF2": 0.253, "RPBE+D4": 0.47, "RPA": 0.194}, {"member": "Rh(111) under a silica sheet that faces it with 4 methyl groups", "note": "In r²SCAN+rVV10 one of the cells is magnetic, with 18.8 μB in all. In r²SCAN one of the cells is magnetic, with 18.9 μB in all. In RPA the DFT code warned of large_rpa_mesh_correction.", "r²SCAN+rVV10": 0.262, "r²SCAN": 0.073, "rev-vdW-DF2": 0.181, "RPBE+D4": 0.311, "RPA": 0.145}], "agreement": {"margin": 0.01, "all methods": {"on_each_member's_sign": {"agree": 3, "disagree": 0}, "on_each_pair's_order": {"agree": 3, "disagree": 0}}, "r²SCAN against r²SCAN+rVV10": {"on_each_member's_sign": {"agree": 3, "disagree": 0}, "on_each_pair's_order": {"agree": 3, "disagree": 0}, "mean_difference": -0.216, "mean_absolute_difference_as_percent_of_the_mean_size": 69.1, "mean_absolute_difference_in_changes_between_members_as_percent_of_their_mean_size": 53.8}, "rev-vdW-DF2 against r²SCAN+rVV10": {"on_each_member's_sign": {"agree": 3, "disagree": 0}, "on_each_pair's_order": {"agree": 3, "disagree": 0}, "mean_difference": -0.0957, "mean_absolute_difference_as_percent_of_the_mean_size": 30.6, "mean_absolute_difference_in_changes_between_members_as_percent_of_their_mean_size": 30.8}, "RPBE+D4 against r²SCAN+rVV10": {"on_each_member's_sign": {"agree": 3, "disagree": 0}, "on_each_pair's_order": {"agree": 3, "disagree": 0}, "mean_difference": 0.0737, "mean_absolute_difference_as_percent_of_the_mean_size": 23.6, "mean_absolute_difference_in_changes_between_members_as_percent_of_their_mean_size": 52.9}, "RPA against r²SCAN+rVV10": {"on_each_member's_sign": {"agree": 3, "disagree": 0}, "on_each_pair's_order": {"agree": 3, "disagree": 0}, "mean_difference": -0.145, "mean_absolute_difference_as_percent_of_the_mean_size": 46.4, "mean_absolute_difference_in_changes_between_members_as_percent_of_their_mean_size": 52.9}}}]}